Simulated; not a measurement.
{"formula": "ZrTiSnO6", "space_group": "P4_2nm", "property": "Raman spectrum", "method": {"name": "harmonic modes at Γ, from force constants, Born charges and Raman tensors by perturbation theory in r²SCAN, with Placzek's formula for a powder's areas at 532 nm and 300 K, off resonance", "program": "The DFT code, with our own scripts for the modes, their symmetries and their areas", "known_error": "In our tests on 40 insulators, half of 110 measured Raman lines were met within 1.4%, and nine in ten within 7%; the line of largest area was the one that is measured strongest in 8 of 10 crystals (whose spectra we took from memory), and no efficiency was set against a measured one."}, "notes": ["Strongest means of largest area. Widths aren't calculated, and a narrow line may stand taller.", "Only a few kinds of bond are examined in naming a mode's motion, so it may also stretch others.", "Polar modes are given at their transverse frequencies, with only the Raman area that is scattered within about 15 cm⁻¹ of those. Their longitudinal and oblique waves scatter at other frequencies, and are left out of the lines, the total and the shares.", "Stability away from Γ wasn't calculated.", "The values leave out spin–orbit coupling.", "The remaining notes are on the crystal's structure and ground state.", "The gap in r²SCAN is typically 20 to 30% too narrow, by our tests."], "caution": "Some of these results are doubtful; see the notes after them.", "values": {"lines_allowed_by_symmetry": 34, "strongest_line_cm-1": 425, "strongest_line_percent_of_area": 29, "strongest_line_efficiency_1e-9_per_cm_per_sr": 260, "total_efficiency_1e-9_per_cm_per_sr": 880, "lines": [{"frequency_cm-1": 74, "symmetry": "E", "area_percent_of_strongest": "<1", "kinetic_energy_and_motion": "Zr 73%, Ti 21%"}, {"frequency_cm-1": 108, "symmetry": "E", "area_percent_of_strongest": 3, "kinetic_energy_and_motion": "Sn 70%, Ti 23%"}, {"frequency_cm-1": 129, "symmetry": "B1", "area_percent_of_strongest": "<1", "kinetic_energy_and_motion": "O 100%"}, {"frequency_cm-1": 140, "symmetry": "B2", "area_percent_of_strongest": "<1", "kinetic_energy_and_motion": "Sn 43%, Zr 36%"}, {"frequency_cm-1": 195, "symmetry": "E", "area_percent_of_strongest": 11, "kinetic_energy_and_motion": "O 56%, Zr 37%"}, {"frequency_cm-1": 224, "symmetry": "E", "area_percent_of_strongest": 2, "kinetic_energy_and_motion": "Sn 47%, O 33%, Zr 18%"}, {"frequency_cm-1": 256, "symmetry": "B2", "area_percent_of_strongest": 3, "kinetic_energy_and_motion": "Sn 43%, Zr 39%"}, {"frequency_cm-1": 259, "symmetry": "E", "area_percent_of_strongest": 5, "kinetic_energy_and_motion": "O 57%, Ti 36%"}, {"frequency_cm-1": 266, "symmetry": "A1", "area_percent_of_strongest": 6, "kinetic_energy_and_motion": "Zr 54%, O 20%, Sn 18%"}, {"frequency_cm-1": 274, "symmetry": "E", "area_percent_of_strongest": 1, "kinetic_energy_and_motion": "O 56%, Ti 28%"}, {"frequency_cm-1": 286, "symmetry": "E", "area_percent_of_strongest": "<1", "kinetic_energy_and_motion": "O 76%"}, {"frequency_cm-1": 313, "symmetry": "A1", "area_percent_of_strongest": 8, "kinetic_energy_and_motion": "O 53%, Sn 35%; stretches Ti–O"}, {"frequency_cm-1": 325, "symmetry": "B2", "area_percent_of_strongest": 2, "kinetic_energy_and_motion": "Ti 58%, O 29%"}, {"frequency_cm-1": 327, "symmetry": "B1", "area_percent_of_strongest": "<1", "kinetic_energy_and_motion": "O 100%"}, {"frequency_cm-1": 328, "symmetry": "E", "area_percent_of_strongest": 2, "kinetic_energy_and_motion": "Ti 45%, Sn 22%, Zr 20%"}, {"frequency_cm-1": 355, "symmetry": "A1", "area_percent_of_strongest": 7, "kinetic_energy_and_motion": "Ti 68%, Zr 16%"}, {"frequency_cm-1": 371, "symmetry": "B1", "area_percent_of_strongest": 4, "kinetic_energy_and_motion": "O 100%"}, {"frequency_cm-1": 381, "symmetry": "E", "area_percent_of_strongest": 12, "kinetic_energy_and_motion": "O 97%"}, {"frequency_cm-1": 425, "symmetry": "E", "area_percent_of_strongest": 100, "kinetic_energy_and_motion": "O 95%"}, {"frequency_cm-1": 457, "symmetry": "E", "area_percent_of_strongest": 2, "kinetic_energy_and_motion": "O 99%; stretches Sn–O"}, {"frequency_cm-1": 462, "symmetry": "B2", "area_percent_of_strongest": "<1", "kinetic_energy_and_motion": "O 94%"}, {"frequency_cm-1": 474, "symmetry": "E", "area_percent_of_strongest": 20, "kinetic_energy_and_motion": "O 92%"}, {"frequency_cm-1": 502, "symmetry": "A1", "area_percent_of_strongest": 3, "kinetic_energy_and_motion": "O 98%"}, {"frequency_cm-1": 503, "symmetry": "E", "area_percent_of_strongest": 2, "kinetic_energy_and_motion": "O 95%; stretches Sn–O"}, {"frequency_cm-1": 538, "symmetry": "A1", "area_percent_of_strongest": 46, "kinetic_energy_and_motion": "O 98%; stretches Sn–O and Ti–O"}, {"frequency_cm-1": 540, "symmetry": "B2", "area_percent_of_strongest": 12, "kinetic_energy_and_motion": "O 98%; stretches Ti–O and Sn–O"}, {"frequency_cm-1": 564, "symmetry": "E", "area_percent_of_strongest": "<1", "kinetic_energy_and_motion": "O 95%; stretches Sn–O"}, {"frequency_cm-1": 598, "symmetry": "A1", "area_percent_of_strongest": 75, "kinetic_energy_and_motion": "O 100%"}, {"frequency_cm-1": 607, "symmetry": "B2", "area_percent_of_strongest": 1, "kinetic_energy_and_motion": "O 96%"}, {"frequency_cm-1": 673, "symmetry": "B2", "area_percent_of_strongest": "<1", "kinetic_energy_and_motion": "O 85%; stretches Sn–O"}, {"frequency_cm-1": 701, "symmetry": "B2", "area_percent_of_strongest": 3, "kinetic_energy_and_motion": "O 77%, Ti 19%; stretches Ti–O"}, {"frequency_cm-1": 702, "symmetry": "A1", "area_percent_of_strongest": "<1", "kinetic_energy_and_motion": "O 100%; stretches Sn–O"}, {"frequency_cm-1": 736, "symmetry": "A1", "area_percent_of_strongest": 12, "kinetic_energy_and_motion": "O 100%"}, {"frequency_cm-1": 780, "symmetry": "B2", "area_percent_of_strongest": "<1", "kinetic_energy_and_motion": "O 100%"}], "optical_modes_by_where_symmetry_allows_them": {"Raman": "3B1 + 9B2", "Raman and infrared": "8A1 + 14E", "neither Raman nor infrared": "3A2"}, "mean_electronic_permittivity": 5.07}, "structure": {"cell": {"a": 4.747, "c": 9.418}, "sites": [["Zr", "2a", 0, 0, 0], ["Ti", "2a", 0, 0, 0.3313], ["Sn", "2a", 0, 0, 0.6669], ["O", "4c", 0.1888, 0.1888, 0.4948], ["O", "4c", 0.1922, 0.1922, 0.1763], ["O", "4c", 0.2048, 0.2048, 0.8312]], "relaxed_in": "r²SCAN", "starting_structure": "a calculated one from the Alexandria database"}, "ground_state": {"method": "r²SCAN", "program": "dft", "energy_above_hull_meV_per_atom": 62, "magnetic_order": "none"}, "notes_on_the_results": {"notes": ["The line at 598 cm⁻¹ is 75% as strong as the strongest, so the calculation's error could make them change places.", "For the three strongest lines, the sites with at least 15% of the kinetic energy are: O2 (48%) and O1 (41%) in the E line at 425 cm⁻¹; O2 (37%), O3 (33%) and O1 (30%) in the A1 line at 598 cm⁻¹; O3 (57%) and O2 (32%) in the A1 line at 538 cm⁻¹. An element's sites are numbered in the structure's order.", "With a least direct gap of only 2.51 eV in r²SCAN, the Raman strengths are rough, and in our test a gap of 1.2 eV gave ZnO the wrong strongest line. They grow fast as a gap narrows, so any error in the gap shows in them, and a laser of 2.33 eV that is near the real gap, or above it, gives other strengths, by resonance."]}, "run_times": {"this_property": ["r²SCAN DFPT Γ-point phonons, permittivity and Born charges with their ground state (18 atoms, 64 k-points, further k-points of its own for the field's response): 75 s on 16 vCPUs (Intel Xeon).", "r²SCAN DFPT Raman tensors and χ⁽²⁾ with their ground state (18 atoms, 75 k-points, further k-points of its own for the field's response): 53 s on 16 vCPUs (Intel Xeon).", "Together these used 34 vCPU-minutes."]}}